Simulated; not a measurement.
{"formula": "La3Ru2Ga9", "space_group": "Immm", "property": "Bader charges", "method": {"name": "r²SCAN, with Bader's analysis of the density", "program": "our DFT code", "known_error": "In our tests on over 100 crystals, our DFT code's and VASP's mean charges of an element differed by 0.01 e in the median, and by about 0.3 e at most, in perchlorates, where our DFT code's match a calculation with all the electrons."}, "notes": ["Sites are numbered by element in the order of the structure's list, and are given only where an element's atoms differ by 0.05 e or more.", "A Bader charge is not an oxidation state: in a salt it's usually smaller, and in an alloy it also counts how the atoms share the space.", "Our own script averages the atoms' charges, and gives any maximum of the density on a bond between two like atoms of a non-metal or metalloid to those atoms.", "Electrons between the atoms, as in an electride, count as an atom's unless the density has a maximum there."], "values": {"mean_charges_e": {"La": 1.36, "Ru": -0.77, "Ga": -0.28}, "charges_of_unlike_sites_e": {"La1": 1.29, "La2": 1.39, "Ga1": 0.05, "Ga2": -0.29, "Ga3": -0.36}, "mean_basin_volumes_Å3": {"La": 21.5, "Ru": 20.0, "Ga": 18.3}}, "structure": {"cell": {"a": 4.362, "b": 9.558, "c": 12.897}, "sites": [["La", "2a", 0, 0, 0], ["La", "4i", 0, 0, 0.3005], ["Ru", "4h", 0, 0.1777, 0.5], ["Ga", "2d", 0.5, 0, 0.5], ["Ga", "8l", 0, 0.282, 0.1265], ["Ga", "8l", 0, 0.3583, 0.3485]], "relaxed_in": "r²SCAN", "starting_structure": "a calculated one from the Alexandria database"}, "ground_state": {"method": "r²SCAN", "program": "our DFT code", "energy_above_hull_meV_per_atom": 63, "magnetic_order": "none"}, "run_times": {"this_property": ["Our DFT code, r²SCAN single point with Bader charges (14 atoms, 324 k-points): 19 s on 16 vCPUs (AMD EPYC)."]}}